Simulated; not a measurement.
{"formula": "Sr2Mn3As2O2", "space_group": "I4/mmm", "property": "orbital make-up of the electronic states", "method": {"name": "r²SCAN, with Löwdin's projections of the states", "program": "our DFT code", "known_error": "In our tests on 61 crystals, our DFT code and VASP agreed within 0.05 eV on a centre and 1 point on a share nine times in ten, but another choice of orbitals often changes a share by 10 to 60% of itself, and typically moves a centre by 0.1 eV, or by 0.3 for an early metal's d and 0.7 for a metal's p."}, "notes": ["Our DFT code projects the states on free atoms' orbitals, made orthogonal by Löwdin's method, and our own script averages over energy, so counts and shares are approximate.", "A shell's centre is the mean energy of the middle 80% of its filled states, over all its element's atoms, and its marks are the means around their 10% and 90% points. Its count includes its share of the bonds, so a formally empty shell has one too.", "What a shell has below the lowest energy that is counted, as in the 2s bands of N, O and F, is left out, so its count can be short.", "Energies are from the Fermi level, and states are counted down to −12 eV, or −17 for As 4s. A shell may have gaps between its marks, so its centre is a mean and needn't be a level. Weight in a distant band can pull a mark far out, and the centre too.", "Densities of states are of both spins, and are converged to about 5%, except beside narrow peaks and in dips. Those at the Fermi level are averaged over about 0.1 eV, so beside a steep edge they take in its tail.", "The rest of the states lies in shells that aren't named, such as most elements' outer s, or in no orbital, as between the atoms. Most metals' empty p shells aren't projected on, so their neighbours' counts and shares take in part of that weight.", "The empty d shell of Sr is projected on for the shares, and not for the counts.", "The d shell of Sr is wide enough to take in part of the neighbours' states, so its weight at the Fermi level can be too high.", "The remaining notes are on the crystal's structure and ground state.", "r²SCAN can give a metal moments that are too large, or that the real one lacks, and can choose the wrong order.", "r²SCAN's large moments on Mn made several metals' volumes over 5% too large in our tests."], "caution": "The crystal's structure or ground state is in some doubt; see the notes after the results.", "structure": {"cell": {"a": 4.113, "c": 18.816}, "sites": [["Sr", "4e", 0, 0, 0.4129], ["Mn", "2a", 0, 0, 0], ["Mn", "4d", 0, 0.5, 0.25], ["As", "4e", 0, 0, 0.1699], ["O", "4c", 0, 0.5, 0]], "relaxed_in": "r²SCAN", "starting_structure": "a calculated one from the Materials Project"}, "values": {"filled_shells": {"Mn 3d": {"electrons_per_atom": 5.4, "centre_eV": -3.92, "lower_mark_eV": -5.6, "upper_mark_eV": -2.0}, "As 4s": {"electrons_per_atom": 1.7, "centre_eV": -11.95, "lower_mark_eV": -12.5, "upper_mark_eV": -9.0}, "As 4p": {"electrons_per_atom": 4.5, "centre_eV": -3.81, "lower_mark_eV": -5.7, "upper_mark_eV": -1.9}, "O 2p": {"electrons_per_atom": 5.3, "centre_eV": -4.84, "lower_mark_eV": -6.4, "upper_mark_eV": -3.0}}, "states_at_the_fermi_level_per_eV_per_atom": 0.27, "mean_states_per_eV_per_atom_in_ranges_from_the_fermi_level": {"−1.5 to 0 eV": 0.1, "−0.3 to 0 eV": 0.11, "0 to 0.3 eV": 0.44, "0 to 1.5 eV": 0.65}, "shares_at_the_fermi_level_percent": {"Mn 3d": 67, "Sr 4d": 11, "O 2p": 5, "As 4p": 1, "the rest": 15}, "states_at_the_fermi_level_per_eV_per_atom_of_its_element": {"Sr 4d": 0.13, "Mn 3d": 0.54, "As 4s": 0.003, "As 4p": 0.015, "O 2p": 0.063}}, "ground_state": {"method": "r²SCAN", "program": "our DFT code", "energy_above_hull_meV_per_atom": 0, "magnetic_order": "antiferromagnetic"}, "notes_on_the_results": {"notes": ["Within 1.5 eV of the Fermi level the density of states, per eV and atom and averaged over about 0.1 eV, is highest (1.27) at +1.20 eV. It stays above half of that from +0.98 to +1.38 eV. Within 1.5 eV of the Fermi level it is lowest (0.033) at −0.35 eV.", "The remaining notes are on the crystal's structure and ground state.", "In its magnetic order, a distortion strains the crystal by up to 0.2%, which is averaged out in the structure that is given."]}, "run_times": {"this_property": ["Our DFT code, r²SCAN single point with density of states, 2 runs (18 atoms, 243 k-points, 1,024-point k-mesh for the density of states, spin-polarised): 2.2 to 3.2 min each on 16 vCPUs.", "Of these, the runs added for the analysis of the shells (methods run: r²SCAN) used 35 vCPU-minutes.", "Of these, the runs added for the analysis of the Fermi level (methods run: r²SCAN) used 51 vCPU-minutes.", "A calculation may also rest on runs that weren't added for it."]}}